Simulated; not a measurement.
{"formula": "MgMnFeO4", "space_group": "P4_122", "property": "magnetic ordering temperature, exchange couplings and magnons", "method": {"name": "r²SCAN linear response, with a classical Monte Carlo", "program": "The DFT code and UppASD 6.0.2"}, "notes": ["The spins are turned slightly, with all the electrons free to relax, and the energy is mapped on E = −Σ J e·e over pairs of unit vectors, so a positive J favours parallel spins.", "In a ferrimagnet the Curie–Weiss temperature describes only the susceptibility far above the transition, and says little about the transition itself.", "The response leaves out the U with which the crystal was relaxed.", "The Curie–Weiss temperature is much rougher than an ordering temperature, and can have the wrong sign where couplings compete.", "A coupling's neighbours are the number of such pairs that an atom of its first site has, on average.", "An element's sites are numbered as they come in the structure.", "The remaining notes are on the crystal's structure and ground state.", "In our tests on oxides, the gap in r²SCAN with a U missed measured ones by 0.5 eV on average, and was about as often too wide as too narrow.", "r²SCAN+U can choose the wrong magnetic order, or give one to a crystal that really has none."], "values": {"curie_temperature_K": 464, "mean_field_temperature_K": 678, "curie_weiss_temperature_K": -704, "model_keeps_the_order": true, "magnon_bandwidth_meV": 104, "spin_wave_stiffness_meV_Å2": 1110, "exchange_stiffness_pJ_per_m": 6.1, "mean_spins_with_what_they_induce_μB": {"Mn": 3.72, "Fe": 4.72}, "chief_couplings": [{"pair": "Mn–Mn", "distance_Å": 3.03, "neighbours": 2, "spins": "parallel", "J_meV": 2.3}, {"pair": "Mn–Fe", "distance_Å": 3.41, "neighbours": 4, "spins": "opposed", "J_meV": -26.5}, {"pair": "Mn–Fe", "distance_Å": 3.57, "neighbours": 2, "spins": "opposed", "J_meV": -36.9}, {"pair": "Fe–Fe", "distance_Å": 3.58, "neighbours": 2, "spins": "parallel", "J_meV": -1.2}, {"pair": "Fe–Fe", "distance_Å": 3.69, "neighbours": 2, "spins": "parallel", "J_meV": -1.4}, {"pair": "Fe–Fe", "distance_Å": 5.81, "neighbours": 4, "spins": "parallel", "J_meV": -1.4}, {"pair": "Fe–Fe", "distance_Å": 5.93, "neighbours": 2, "spins": "parallel", "J_meV": -2.5}]}, "structure": {"cell": {"a": 5.807, "c": 8.731}, "sites": [["Mg", "4a", 0, 0.2469, 0], ["Mn", "4b", 0.5, 0.2445, 0], ["Fe", "4c", 0.256, 0.256, 0.375], ["O", "8d", 0.013, 0.2607, 0.7546], ["O", "8d", 0.2614, 0.4807, 0.9971]], "relaxed_in": "r²SCAN+U (U = 1.7 eV on Mn and 2.5 eV on Fe)", "starting_structure": "a calculated one from the Open Quantum Materials Database"}, "ground_state": {"method": "r²SCAN+U", "program": "dft", "energy_above_hull_meV_per_atom": 6, "magnetic_order": "ferrimagnetic"}, "notes_on_the_results": {"notes": ["In this calculation it is an insulator. The moments on O1 (0.13 μB) and O2 (0.10 μB) count as induced, and not as spins. Induced moments are by Hirshfeld's partitioning.", "All of one atom's couplings add up to: Mn +186, Fe +164 meV. In such a sum each counts as positive where it favours this order. The model fades them out between 7 and 14 Å, and each sum is of the faded ones, though the chief couplings are given whole. In the model, parallel spins lie 180 meV per spin above this order, with the structure held.", "In the model this order is stable against every small turn, so no spiral, canting or other order lies lower.", "The magnons are from linear spin-wave theory without anisotropy. Their stiffness is the geometric mean of three principal values that run from 890 to 1700 meV Å².", "The response is on a k-mesh of 108 points, with a smearing of 0.05 eV.", "With the same couplings, quantum spins that all had one S would have mean-field and Curie–Weiss temperatures (S + 1)/S times as large as these classical ones. But the model's moments differ in size, and if the real spins do too, no such factor holds.", "For Cr, Mn, Fe and Ni, r²SCAN's couplings are usually too strong (judging by Alaei et al., arXiv:2504.15764). Classical spins order too low, which partly hides that in the temperature."]}, "run_times": {"this_property": ["r²SCAN single point (28 atoms, 75 k-points, spin-polarised, light settings): 2.3 min on 4 vCPUs (Intel Xeon).", "r²SCAN single point with exchange couplings (28 atoms, 108 k-points, spin-polarised): 4.6 min on 16 vCPUs (Intel Xeon).", "UppASD, classical Heisenberg Monte Carlo temperature scan with the model's ground state and spin waves (8 spins and 1,252 couplings per cell, supercells of some thousands of spins): 2.0 min on 2 vCPUs (AMD EPYC).", "Together these used 87 vCPU-minutes."]}}